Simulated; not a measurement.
{"material": "amorphous C₆₄H₃₆ at 1.970 g/cm³", "family": "covalent amorphous films", "design": {"base": "C", "second": "H", "second_percent": 36, "third": null, "third_percent": 0, "fourth": null, "fourth_percent": 0, "packing": 75}, "nominal_atomic_percent": {"C": 64.0, "H": 36.0}, "method": "One cell of this glass, which learned potentials quenched from the melt and DFT then relaxed. One cell's values scatter about the glass's. Springs hindered gas molecules from forming while it was hot, and where there is Si they also hinder any O from bonding to C or H. The density is an input. So fast a quench leaves far more dangling bonds than a real film has, and the composition may really crystallise or unmix. VASP then calculated the cells in r²SCAN+rVV10 at one k-point, without spin. A cell counts as relaxed if no force is over 0.15 eV/Å. A learned potential proposes how the ions follow a strain or a field, and directions in which it slides are pinned. That can leave one cell's modulus a fifth too high. The moduli are Voigt's averages, an upper bound. Neighbours are counted within 0.4 Å of the sum of their covalent radii but not across four-membered rings, and their means are over the atoms other than hydrogen. The mean bond length averages each kind of bond's median, and leaves out bonds to hydrogen. The formation energy is from the elements' crystals and molecules, whose runs had their own cutoff and k-meshes, with no correction. The electrons' responses are plain r²SCAN's. The spectrum is of independent electrons on a finer mesh, with the empty bands raised by HSE06's shift. The index is at 633 nm, from ε∞ in a finite field, with that spectrum's dispersion. A defect's absorption can pull a cell's index below √ε∞.", "check_against_measurements": {"summary": "Against measurements on deposited films, at their measured densities, this method's mean error, and its root-mean-square error in a change, were: Young's modulus 15% high and 31% (9 cases, and 4 with no value); index 31% high and 76% (10 cases, and 7 with no value); dielectric constant κ 4% low and 23% (13 cases, and 1 with no value). Over amorphous materials of all sorts, they were 1% high and 2% for 50 bond lengths, and 1% high and 13% for 53 coordination numbers. The index did no better than predicting no change. No formation energy or thermal conductivity was compared.", "properties": {"Young's modulus": {"bar": "missed, with an error in a change of 31%, against a bar of 22% and 143% for predicting no change", "least_change_taken_as_resolved": "37%"}, "dielectric constant κ": {"bar": "missed, with an error in a change of 23%, against a bar of 15% and 40% for predicting no change", "least_change_taken_as_resolved": "27%"}, "mean bond length": {"bar": "missed, with an error in a change of 2.7% among films, against a bar of 2% and 22% for predicting no change", "least_change_taken_as_resolved": "4%"}, "mean coordination number": {"bar": "missed, with an error in a change of 13% (15% among films), against a bar of 10% and 69% for predicting no change", "least_change_taken_as_resolved": "17%"}}, "failed": {"refractive index": "an error in a change of 76%, against a bar of 3.5% and 18% for predicting no change"}}, "atoms_in_the_cell": {"C": 86, "H": 48}, "density_g_per_cm3": 1.97, "youngs_modulus_gpa": 162.981, "mean_coordination": 3.302, "mean_bond_length_angstrom": 1.469, "formation_energy_ev_per_atom": 0.213, "pressure_gpa": 7.199, "bulk_modulus_gpa": 126.24, "shear_modulus_gpa": 63.425, "hse06_gap_between_levels_at_gamma_ev": 0.671, "failures": ["It gave no response to a field. The electrons didn't reach self-consistency."], "structure_from_the_learned_potential": {"cubic_cell_side_angstrom": 9.696, "positions_angstrom": {"C": [[2.568, 3.4, 2.033], [9.611, 4.271, 7.772], [3.212, 5.475, 5.673], [8.555, 8.339, 1.852], [6.109, 7.381, 6.501], [3.924, 1.372, 6.598], [4.355, 4.77, 8.174], [2.974, 9.305, 9.364], [0.005, 0.06, 5.708], [6.207, 3.426, 5.314], [7.417, 7.252, 5.587], [1.667, 2.082, 3.709], [5.85, 2.259, 2.477], [8.737, 0.53, 3.546], [5.781, 9.124, 3.149], [9.045, 8.946, 3.118], [2.562, 8.06, 0.367], [6.584, 7.0, 0.884], [2.68, 5.355, 0.743], [1.73, 7.199, 9.176], [2.451, 5.922, 9.209], [0.144, 7.255, 9.506], [5.064, 3.982, 4.769], [3.265, 5.66, 3.159], [7.352, 7.749, 1.942], [2.534, 5.655, 6.841], [1.929, 2.212, 2.273], [8.48, 6.337, 6.101], [3.274, 4.153, 3.083], [6.147, 0.237, 9.479], [0.007, 9.545, 9.547], [0.194, 8.193, 3.904], [5.792, 1.7, 9.663], [4.398, 4.753, 5.765], [0.022, 4.198, 6.325], [2.966, 7.61, 1.553], [9.257, 7.738, 8.205], [0.635, 8.68, 5.124], [8.078, 1.918, 5.41], [8.171, 1.488, 2.64], [4.094, 8.795, 8.518], [2.534, 6.231, 1.957], [4.62, 2.084, 3.295], [2.685, 6.175, 4.474], [2.827, 7.728, 4.669], [5.319, 7.488, 5.223], [6.69, 0.109, 6.71], [5.792, 2.194, 1.171], [4.606, 9.356, 3.909], [9.519, 9.166, 8.221], [0.777, 3.228, 5.682], [2.684, 1.444, 4.495], [9.219, 5.476, 8.274], [8.876, 0.867, 4.902], [0.853, 1.504, 7.475], [6.305, 8.552, 7.463], [6.466, 7.105, 4.351], [8.444, 2.964, 2.6], [1.65, 2.402, 6.543], [2.713, 1.663, 5.833], [0.496, 1.178, 0.299], [9.004, 5.171, 5.522], [0.609, 2.036, 8.78], [5.389, 9.043, 8.528], [1.753, 1.09, 1.283], [8.946, 6.62, 7.441], [0.166, 3.303, 8.813], [9.335, 3.647, 3.603], [3.975, 0.985, 3.82], [6.304, 3.808, 6.76], [4.992, 4.465, 7.011], [9.624, 8.373, 0.79], [4.253, 3.46, 3.698], [6.312, 5.521, 1.217], [0.232, 0.351, 7.123], [7.105, 2.544, 4.684], [8.795, 4.774, 4.162], [2.692, 3.993, 0.785], [3.087, 5.389, 8.081], [7.115, 2.422, 3.217], [6.56, 8.004, 3.175], [4.24, 8.243, 4.741], [9.342, 5.866, 0.01], [0.724, 2.968, 4.3], [1.901, 8.244, 5.741], [3.074, 0.807, 0.566]], "H": [[3.827, 0.667, 1.334], [0.5, 7.224, 3.544], [8.401, 5.835, 0.539], [2.173, 3.089, 7.22], [3.667, 8.166, 2.159], [6.61, 4.867, 0.397], [2.192, 9.534, 8.638], [5.985, 0.153, 2.385], [4.226, 0.335, 6.506], [5.554, 2.304, 8.798], [7.08, 7.088, 9.616], [6.27, 0.998, 7.157], [6.365, 0.097, 5.673], [2.443, 8.167, 3.751], [1.458, 6.225, 2.204], [4.309, 5.994, 3.118], [3.381, 1.678, 0.0], [1.529, 0.237, 1.921], [7.753, 0.217, 6.746], [1.806, 7.619, 8.186], [1.748, 7.528, 6.525], [7.2, 8.239, 8.0], [6.519, 2.958, 7.407], [7.832, 8.255, 5.545], [9.45, 1.65, 0.933], [0.818, 8.426, 1.408], [5.927, 6.466, 7.066], [6.85, 5.177, 2.097], [8.037, 5.298, 3.602], [2.34, 9.11, 6.224], [4.793, 4.577, 9.138], [7.13, 4.505, 6.946], [2.549, 3.441, 9.568], [8.18, 2.158, 6.455], [1.609, 5.978, 4.452], [7.863, 1.075, 1.691], [5.617, 7.486, 0.764], [3.816, 1.617, 7.648], [6.115, 9.485, 0.766], [5.257, 5.333, 1.405], [0.352, 5.264, 0.569], [7.203, 0.21, 9.193], [9.559, 3.636, 0.097], [6.37, 6.053, 4.049], [1.52, 5.999, 6.815], [4.751, 1.948, 6.18], [8.29, 3.418, 1.627], [3.77, 8.09, 7.759]]}}, "structure_relaxed_by_dft": {"cubic_cell_side_angstrom": 9.696, "positions_angstrom": {"C": [[2.519, 3.434, 2.031], [9.591, 4.266, 7.766], [3.198, 5.476, 5.66], [8.567, 8.323, 1.863], [6.1, 7.361, 6.524], [3.919, 1.354, 6.597], [4.364, 4.775, 8.158], [2.973, 9.329, 9.34], [9.678, 0.043, 5.725], [6.214, 3.441, 5.288], [7.418, 7.272, 5.597], [1.647, 2.066, 3.699], [5.829, 2.253, 2.478], [8.749, 0.524, 3.551], [5.839, 9.13, 3.184], [9.062, 8.934, 3.13], [2.558, 8.083, 0.346], [6.574, 6.984, 0.895], [2.67, 5.376, 0.739], [1.735, 7.211, 9.161], [2.456, 5.93, 9.198], [0.153, 7.251, 9.516], [5.063, 3.996, 4.739], [3.26, 5.68, 3.155], [7.361, 7.735, 1.941], [2.52, 5.637, 6.832], [1.927, 2.217, 2.28], [8.491, 6.356, 6.093], [3.254, 4.17, 3.073], [6.157, 0.258, 9.481], [0.022, 9.544, 9.57], [0.2, 8.178, 3.925], [5.808, 1.724, 9.653], [4.412, 4.783, 5.739], [0.018, 4.197, 6.318], [2.957, 7.645, 1.541], [9.251, 7.745, 8.217], [0.626, 8.662, 5.158], [8.085, 1.93, 5.408], [8.165, 1.477, 2.644], [4.094, 8.81, 8.506], [2.535, 6.26, 1.945], [4.594, 2.073, 3.301], [2.667, 6.177, 4.471], [2.817, 7.744, 4.702], [5.315, 7.427, 5.212], [6.69, 0.114, 6.728], [5.778, 2.22, 1.164], [4.623, 9.337, 3.927], [9.504, 9.178, 8.244], [0.779, 3.234, 5.682], [2.657, 1.371, 4.484], [9.216, 5.475, 8.275], [8.871, 0.856, 4.908], [0.868, 1.501, 7.482], [6.298, 8.548, 7.472], [6.493, 7.09, 4.342], [8.448, 2.959, 2.594], [1.655, 2.391, 6.537], [2.708, 1.629, 5.812], [0.52, 1.178, 0.314], [9.01, 5.185, 5.512], [0.611, 2.039, 8.788], [5.39, 9.05, 8.539], [1.8, 1.087, 1.293], [8.936, 6.623, 7.446], [0.122, 3.29, 8.806], [9.345, 3.651, 3.592], [3.953, 0.948, 3.806], [6.318, 3.83, 6.741], [5.001, 4.481, 6.992], [9.636, 8.361, 0.811], [4.24, 3.463, 3.675], [6.304, 5.5, 1.232], [0.221, 0.359, 7.141], [7.107, 2.543, 4.674], [8.816, 4.797, 4.149], [2.656, 4.009, 0.783], [3.085, 5.382, 8.074], [7.114, 2.416, 3.212], [6.591, 8.007, 3.182], [4.239, 8.227, 4.729], [9.348, 5.858, 0.021], [0.746, 2.988, 4.286], [1.891, 8.236, 5.785], [3.11, 0.817, 0.556]], "H": [[3.884, 0.648, 1.302], [0.521, 7.215, 3.556], [8.407, 5.831, 0.556], [2.201, 3.082, 7.195], [3.611, 8.23, 2.174], [6.634, 4.841, 0.424], [2.192, 9.583, 8.618], [6.009, 0.148, 2.397], [4.243, 0.324, 6.496], [5.572, 2.322, 8.778], [7.057, 7.073, 9.616], [6.245, 1.0, 7.164], [6.399, 0.099, 5.682], [2.431, 8.198, 3.785], [1.455, 6.261, 2.188], [4.307, 6.009, 3.116], [3.408, 1.697, 9.686], [1.586, 0.221, 1.927], [7.753, 0.234, 6.801], [1.812, 7.627, 8.168], [1.756, 7.498, 6.554], [7.191, 8.205, 8.005], [6.529, 2.975, 7.385], [7.815, 8.282, 5.54], [9.482, 1.653, 0.956], [0.834, 8.406, 1.431], [5.937, 6.458, 7.116], [6.821, 5.164, 2.131], [8.072, 5.333, 3.574], [2.32, 9.103, 6.284], [4.813, 4.588, 9.122], [7.142, 4.531, 6.919], [2.487, 3.455, 9.569], [8.173, 2.167, 6.456], [1.586, 5.993, 4.449], [7.864, 1.062, 1.688], [5.603, 7.48, 0.795], [3.779, 1.578, 7.654], [6.139, 9.492, 0.767], [5.242, 5.304, 1.387], [0.356, 5.245, 0.575], [7.212, 0.221, 9.18], [9.481, 3.614, 0.084], [6.451, 6.031, 4.045], [1.5, 5.973, 6.817], [4.739, 1.968, 6.217], [8.299, 3.389, 1.606], [3.77, 8.098, 7.747]]}}, "run_times": ["melt and quenches on learned NEPs in LAMMPS, and an anneal on PET-MAD-S 1.6, 6 runs (133 to 134 atoms): 7,015 to 11,927 s each on 4 vCPUs (AMD EPYC).", "r²SCAN+rVV10 relaxation in VASP, 5 runs (133 to 134 atoms): 292 to 686 s each on 16 vCPUs (AMD EPYC, Intel Xeon).", "r²SCAN response to a field in VASP, with no result, 3 runs: 65 to 3,199 s each on 16 vCPUs (AMD EPYC, Intel Xeon).", "r²SCAN+rVV10 elastic constants in VASP, 5 runs (133 to 134 atoms): 409 to 1,107 s each on 16 vCPUs (AMD EPYC).", "HSE06 levels in VASP, 4 runs (133 to 134 atoms): 63 to 361 s each on 16 vCPUs (AMD EPYC, Intel Xeon).", "r²SCAN optical spectrum in VASP, 4 runs (133 to 134 atoms): 297 to 477 s each on 16 vCPUs (AMD EPYC, Intel Xeon).", "r²SCAN response to a field in VASP (133 atoms): 1,136 s on 16 vCPUs (AMD EPYC).", "r²SCAN+rVV10 force constants in VASP (133 atoms): 583 s on 16 vCPUs (AMD EPYC)."]}